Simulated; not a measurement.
{"formula": "BaCuSn2", "space_group": "Cmcm", "property": "Mössbauer parameters", "of": {"nucleus": "119Sn"}, "method": {"name": "r²SCAN", "program": "dft", "known_error": "In our tests its isomer shifts missed 27 measured ones by 0.12 mm/s on average, and its splittings were typically a quarter off, and too large for tin(II)."}, "notes": ["The parameters are for atoms at rest. Velocities are for the γ ray of 23.87 keV. The splitting has the sign of eQVzz, for the excited level's tabulated quadrupole moment Q of −132 mb (Stone, IAEA, INDC(NDS)-0833, 2021). A site's number counts its element's sites in the structure's order.", "The isomer shift is against CaSnO₃ or SnO₂, from the density at the nucleus by a straight line that is fitted to the measured shifts of 27 sites. How well it ranks similar crystals hasn't been tested.", "Spin–orbit coupling is left out, which can move the gradients at and beside Sn. In our tests it moved some heavy elements' by next to nothing, and Bi's in Bi₂Se₃ by over half."], "values": {"sites": {"Sn1": {"isomer_shift_mm_per_s": 2.02, "quadrupole_splitting_mm_per_s": -0.78, "Vzz_1e21_V_per_m2": 9.07, "asymmetry": 0.48, "Vzz_axis": "along c"}, "Sn2": {"isomer_shift_mm_per_s": 2.12, "quadrupole_splitting_mm_per_s": 1.64, "Vzz_1e21_V_per_m2": -19.4, "asymmetry": 0.36, "Vzz_axis": "along b"}}, "mean_isomer_shift_mm_per_s": 2.07}, "structure": {"cell": {"a": 4.833, "b": 19.423, "c": 4.673}, "sites": [["Ba", "4c", 0, 0.109, 0.25], ["Cu", "4c", 0, 0.3204, 0.25], ["Sn", "4c", 0, 0.4568, 0.25], ["Sn", "4c", 0, 0.7491, 0.25]], "relaxed_in": "r²SCAN", "starting_structure": "a calculated one from the Materials Project"}, "ground_state": {"method": "r²SCAN", "program": "dft", "energy_above_hull_meV_per_atom": 25, "magnetic_order": "none"}, "notes_on_the_results": {"notes": ["By Löwdin's projections, Sn1's valence shell holds 1.38 s and 2.86 p electrons, of which the p orbital along the axis of Vzz holds 0.83 electrons, and the two across it 1.01 each on average; Sn2's valence shell holds 1.50 s and 2.87 p electrons, of which the p orbital along the axis of Vzz holds 1.13 electrons, and the two across it 0.87 each on average. These counts move charge from anions to cations, so they compare only between sites with like neighbours, and to about 0.03 electron. In our tests such counts followed large changes of a gradient, but not always those of about 10%. In a few test crystals an s electron was worth about +3.6 mm/s of shift, and a p electron −0.4."]}, "run_times": {"this_property": ["r²SCAN single point with electric field gradients, 2 runs (8 atoms): 10 s (880 k-points) and 18 s (1,728 k-points) on 16 vCPUs (AMD EPYC).", "r²SCAN single point (8 atoms, 432 k-points): 37 s on 4 vCPUs (AMD EPYC).", "Together these used 9.9 vCPU-minutes."]}}